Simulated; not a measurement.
{"formula": "Mg4RhAu2", "space_group": "R-3m", "property": "Bader charges", "method": {"name": "r²SCAN, with Bader's analysis of the density", "program": "our DFT code", "known_error": "In our tests on over 100 crystals, our DFT code's and VASP's mean charges of an element differed by 0.01 e in the median, and by about 0.3 e at most, in perchlorates, where our DFT code's match a calculation with all the electrons."}, "notes": ["A Bader charge is not an oxidation state: in a salt it's usually smaller, and in an alloy it also counts how the atoms share the space.", "Our own script averages the atoms' charges, and gives any maximum of the density on a bond between two like atoms of a non-metal or metalloid to those atoms.", "Electrons between the atoms, as in an electride, count as an atom's unless the density has a maximum there.", "The values leave out spin–orbit coupling."], "values": {"mean_charges_e": {"Mg": 1.57, "Rh": -1.55, "Au": -2.36}, "mean_basin_volumes_Å3": {"Mg": 6.3, "Rh": 25.6, "Au": 38.4}}, "structure": {"cell": {"a": 4.481, "c": 22.013}, "sites": [["Mg", "6c", 0, 0, 0.1263], ["Mg", "6c", 0, 0, 0.376], ["Rh", "3a", 0, 0, 0], ["Au", "6c", 0, 0, 0.2518]], "relaxed_in": "r²SCAN", "starting_structure": "a calculated one from the Alexandria database"}, "ground_state": {"method": "r²SCAN", "program": "our DFT code", "energy_above_hull_meV_per_atom": 5, "magnetic_order": "none"}, "run_times": {"this_property": ["Our DFT code, r²SCAN single point with Bader charges (7 atoms, 864 k-points): 15 s on 4 vCPUs (AMD EPYC)."]}}